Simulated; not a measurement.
{"formula": "Sr2MgPt3As4", "space_group": "P-4m2", "property": "relaxed structure and formation energy", "method": {"name": "r²SCAN", "program": "our DFT code", "known_error": "On compounds other than oxides and halides in our tests, it missed measured formation enthalpies by 0.06 eV per atom and volumes by 1.6% on average. Its competing phases and elements may have used any of our builds. Put on one zero, their energies agreed within 0.13 meV per atom in nine of ten, but about one magnetic run in fifty ended in another state."}, "notes": ["A learned potential took the relaxation's first steps, and DFT finished it. No distortion of lower symmetry was looked for, except any that an order of spins or orbitals brings, so the crystal may be unstable against one.", "The values with spin–orbit coupling rest on a further run, with no atom moved. All the others leave it out. In our tests on six compounds, our DFT code and VASP differed by 0.01 eV per atom on average in the coupling's effect on the formation energy.", "The hull is built from a list of measured and predicted phases of these elements, in the same method. Most of those were relaxed by a learned potential and then loosely by DFT, which in a few left the potential's cell as it was.", "In our tests the cohesive energies of 22 transition metals missed by 0.4 eV per atom on average, and a compound carries its elements' errors in proportion.", "The states at the Fermi level are averaged over about 0.1 eV.", "A label such as Pt1 counts that element's sites, in the structure's order.", "Our list of phases has no other structure of this formula, so none was compared."], "structure": {"cell": {"a": 4.437, "c": 10.43}, "sites": [["Sr", "2g", 0, 0.5, 0.2609], ["Mg", "1a", 0, 0, 0], ["Pt", "1b", 0.5, 0.5, 0], ["Pt", "2g", 0, 0.5, 0.6141], ["As", "1c", 0.5, 0.5, 0.5], ["As", "1d", 0, 0, 0.5], ["As", "2g", 0, 0.5, 0.857]], "relaxed_in": "r²SCAN", "before_relaxation": {"source": "a calculated one from the Alexandria database", "space_group": "P-4m2", "cell": {"a": 4.463, "c": 10.54}, "sites": [["Sr", "2g", 0, 0.5, 0.2605], ["Mg", "1a", 0, 0, 0], ["Pt", "1b", 0.5, 0.5, 0], ["Pt", "2g", 0, 0.5, 0.6168], ["As", "1c", 0.5, 0.5, 0.5], ["As", "1d", 0, 0, 0.5], ["As", "2g", 0, 0.5, 0.8572]]}}, "values": {"formation_energy_eV_per_atom": -0.911, "energy_above_hull_meV_per_atom": 90, "cohesive_energy_eV_per_atom": 4.29, "band_gap_eV": 0.0, "states_at_fermi_level_per_eV_per_atom": 0.24, "unenhanced_sommerfeld_coefficient_mJ_per_K2_per_mol_of_atoms": 0.57, "density_g_per_cm3": 8.77, "volume_Å3_per_atom": 20.54, "magnetic_order": "none", "formation_energy_with_spin_orbit_eV_per_atom": -0.895, "band_gap_with_spin_orbit_eV": 0.0, "states_at_fermi_level_with_spin_orbit_per_eV_per_atom": 0.26, "dimensions_of_bonding": 3, "is_polar": false, "nearest_neighbours_Å": {"Pt–As": 2.52, "Mg–As": 2.67, "Sr–As": 3.34}, "neighbours": {"Sr": "8 As (4 at 3.34 and 4 at 3.37 Å)", "Mg": "4 As at 2.67 Å and 4 Pt at 3.14 Å [MgAs₄ tetrahedron]", "Pt1": "4 As at 2.67 Å and 4 Mg at 3.14 Å [PtAs₄ tetrahedron]", "Pt2": "5 As (4 at 2.52 and 1 at 2.53 Å) [distorted PtAs₅ square pyramid]", "As1 and As2": "4 Pt at 2.52 Å and 4 Sr at 3.34 Å", "As3": "3 Pt (1 at 2.53 and 2 at 2.67 Å), 2 Mg at 2.67 Å and 4 Sr at 3.37 Å"}, "shortest_distances_of_other_pairs_Å": {"Sr–Pt": 3.4, "Sr–Mg": 3.51, "Pt–Pt": 3.94}, "lowest_mixture_of_other_formulas": [{"formula": "SrPtAs", "space_group": "I4_1md", "share_of_atoms": 0.4, "formation_energy_eV_per_atom": -1.164, "structure_is_from": "Alexandria"}, {"formula": "SrPt4As6", "space_group": "C2/c", "share_of_atoms": 0.367, "formation_energy_eV_per_atom": -0.769, "structure_is_from": "the Materials Project"}, {"formula": "SrMg2As2", "space_group": "P-3m1", "share_of_atoms": 0.167, "formation_energy_eV_per_atom": -1.161, "structure_is_from": "the Materials Project"}, {"formula": "MgPt", "space_group": "P4/mmm", "share_of_atoms": 0.067, "formation_energy_eV_per_atom": -0.912, "structure_is_by_analogy": true}], "energy_above_that_mixture_meV_per_atom": 90}, "notes_on_the_results": {"notes": ["Through its 8 As, Sr shares faces with 4 Sr and 5 Pt, edges with 4 Sr, 2 Mg and 2 Pt, and corners with 4 Sr, 4 Mg and 8 Pt. Through its 4 As, Mg shares edges with 4 Sr and 4 Pt, and corners with 8 Sr, 4 Mg (Mg–As–Mg 112°) and 4 Pt. Through its 4 As, Pt1 shares edges with 4 Sr and 4 Mg, and corners with 8 Sr and 8 Pt (Pt–As–Pt 112 to 124°). Through its 5 As, Pt2 shares faces with 5 Sr, edges with 4 Pt, and corners with 4 Sr, 2 Mg and 6 Pt (Pt–As–Pt 124°).", "The formation energy is relative to fcc Sr (ferromagnetic in r²SCAN, unlike the real metal; the moments lower that metal by about 8 meV per Sr atom), hcp Mg, fcc Pt and black As (not its usual form).", "No lower state came from starting with parallel spins."]}, "run_times": {"relaxation_and_ground_state": ["The learned potential PET-MAD, first guess at the structure, which DFT may not use (10 atoms): 9 s on 4 vCPUs (Intel Xeon).", "Our DFT code, r²SCAN single point, 5 runs (10 atoms): from 14 s (192 k-points, light settings) to 27 s (192 k-points, spin-polarised, light settings) on 4 vCPUs (AMD EPYC), summing to 1.8 min.", "Our DFT code, r²SCAN relaxation, 2 runs (10 atoms): 13 s (196 k-points, 5 steps) and 15 s (432 k-points, 4 steps) on 16 vCPUs (AMD EPYC).", "Our DFT code, r²SCAN single point with band energies (10 atoms, 256 k-points, bands at 121 k-points): 18 s on 16 vCPUs (AMD EPYC).", "Our DFT code, r²SCAN single point with density of states (10 atoms, 147 k-points, 1,176-point k-mesh for the density of states): 14 s on 16 vCPUs (AMD EPYC).", "Our DFT code, r²SCAN+SOC single point with density of states (10 atoms, 147 k-points, 1,176-point k-mesh for the density of states): 41 s on 16 vCPUs (AMD EPYC).", "Together these used 35 vCPU-minutes."]}}